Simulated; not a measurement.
{"formula": "CuMg2Nb2O8", "space_group": "C2/c", "property": "magnetic ground state among collinear orders", "method": {"name": "r²SCAN", "program": "dft", "known_error": "On insulators without a U in our tests, it told rightly whether a magnet has a net moment or is an antiferromagnet in 124 of 135, missed measured ordered moments by 0.4 μB on average, and gave an order to 9 of 22 that really have none. Its competing phases and elements may have used any of our builds. Put on one zero, their energies agreed within 0.13 meV per atom in nine of ten, but about one magnetic run in fifty ended in another state."}, "notes": ["The moments are spins alone, and a site's is that within a sphere whose radius is about 0.4 of its atom's shortest bond.", "A label such as O1 counts that element's sites, in the structure's order."], "caution": "Some of these results are doubtful; see the notes after them.", "structure": {"cell": {"a": 18.867, "b": 5.985, "c": 5.091, "beta": 91.04}, "sites": [["Cu", "4e", 0, 0.1516, 0.25], ["Mg", "8f", 0.2292, 0.1402, 0.2465], ["Nb", "8f", 0.1151, 0.3326, 0.7347], ["O", "8f", 0.0571, 0.1326, 0.5621], ["O", "8f", 0.0713, 0.3888, 0.0688], ["O", "8f", 0.1877, 0.3973, 0.4515], ["O", "8f", 0.1901, 0.1449, 0.8792]], "relaxed_in": "r²SCAN", "starting_structure": "a calculated one from the Alexandria database"}, "values": {"magnetic_order": "ferromagnetic", "kind_of_order_is_decided_in_this_method": false, "net_moment_μB_per_formula_unit": 1.0, "magnetisation_T": 0.081, "site_moments_μB": {"Cu": 0.7, "O1": 0.08}, "list_of_orders": [{"order": "spins opposed in none of the Cu–Cu pairs at 3.13 Å, none at 4.89 Å and all at 9.80 Å", "energy_meV_per_magnetic_atom": 0.0}, {"order": "parallel spins", "energy_meV_per_magnetic_atom": 0}, {"order": "spins opposed in none of the Cu–Cu pairs at 3.13 Å, all at 4.89 Å and half at 9.80 Å", "energy_meV_per_magnetic_atom": 0.2}, {"order": "spins opposed in half of the Cu–Cu pairs at 3.13 Å, half at 4.89 Å and half at 9.80 Å", "energy_meV_per_magnetic_atom": 2.6}, {"order": "spins opposed in all of the Cu–Cu pairs at 3.13 Å, none at 4.89 Å and half at 9.80 Å", "energy_meV_per_magnetic_atom": 4.8}]}, "ground_state": {"method": "r²SCAN", "program": "dft", "energy_above_hull_meV_per_atom": 61}, "notes_on_the_results": {"notes": ["By their coarse meshes of k-points, the list's energies can be several meV off.", "In a separate calculation of its elastic constants at 0 K, a strain lowered the structure's energy, so it came out mechanically unstable. These values are for it undistorted.", "The magnetic order is undecided, since the lowest states are too close to rank with confidence. One of them has opposed spins and no net moment, and the values are for another.", "This is the lowest state found from ten collinear starts. The list's distances and energies, per Cu, are from rougher runs with fewer k-points, on the structure relaxed from parallel spins. With the full k-points, and relaxed only where that promised a gain, the best other state lies within 0.1 meV per Cu of it. In the rougher runs, an opposed order at +2.6 meV per Cu has a gap in r²SCAN that is 0.16 eV wider than parallel spins'. The list leaves out further states, from +2.6 up.", "Without a U, the gap in r²SCAN of a compound with moments on an open d shell can be several times too narrow."]}}